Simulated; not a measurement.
{"material": "amorphous SiO₂/largely crystalline HfO₂ with an oxide layer of 75% C and 25% Lu", "family": "dipole layers between amorphous silica and largely crystalline hafnia", "design": {"dopant": "Lu", "codopant": "C", "share": 75}, "added_cations_1e14_per_cm2": {"C": 5.44, "Lu": 1.81}, "method": "Learned potentials made this structure. NEP89 quenched the two films, and PET-MAD relaxed them, and then, with every mass set to 25 u, melted the middle of the stack at 5000 K, held it at 3200 K for 4.5 ps, cooled it to 1400 K in 9 ps and then to 100 K, and relaxed it. r²SCAN at 500 eV (PAW, Γ point, dipole correction) then relaxed it for up to 12 steps, towards 0.12 eV/Å. Atoms tagged 0 stayed where the potentials put them, and those tagged 2 moved as one body. The undoped stacks' and crystalline oxides' values were calculated beforehand in the DFT code, with the same PAW files. A threshold shift is the vacuum step of a blank, which is the same stack with a layer of HfO₂, less this stack's. In trials with C alone, no chain of bonds joined the silica to the hafnia in 12 of 16 cells. The shift of such a cell is that of two separate faces with the oxide between them, and not of a bonded gate stack. About half of the carbon was free CO₂.", "check_against_measurements": "This method missed its check: for six elements, differences between mean shifts were 0.32 V off, where 0.25 was allowed and predicting no change gives 0.44. That supports a large change's direction, and not its size. The other quantities are unchecked. No measured shift was compared for C. No measured shift was compared for Lu.", "limits": "There is no silicon channel, gate metal or fixed charge, and the layer was put at the interface by hand. The potentials have no explicit long-range electrostatics. PET-MAD's energies favour large dipoles more than r²SCAN's do, so it probably exaggerates differences between layers. The slab's free faces can set its gap. The melt's height is fixed by an assumed volume for each oxide, which the added thickness mostly repeats.", "note": "This is one small glass. Its step scatters from glass to glass by 0.6 to 1.2 V, depending on the layer, so only the mean of many is a prediction. A state's shares are as the DFT code divides it among the atoms, and another division would give other shares.", "zero_of_the_shifts": "The blank only adds HfO₂ to HfO₂, which should shift nothing, yet its vacuum step lies 0.26 ± 0.05 V from that of the stack with no layer, for an unknown cause. So the zero of these shifts is unsure by about that much, and those from the blank were mostly more negative than the measured ones.", "threshold_shift_of_all_cells_V": {"mean": -0.466, "standard_error": 0.112, "cells": 119, "mean_from_the_stack_with_no_layer": -0.196}, "r2SCAN": {"vacuum_step_hafnia_less_silica_eV": -1.389, "slab_gap_eV": 4.291, "highest_filled_state_shares": {"O": 0.95, "Si": 0.0, "Hf": 0.05, "C": 0.0, "Lu": 0.0}, "lowest_empty_state_shares": {"O": 0.42, "Si": 0.0, "Hf": 0.58, "C": 0.0, "Lu": 0.0}, "threshold_shift_V": -0.039, "largest_force_left_eV_per_angstrom": 0.596, "dopants": {"C": {"effective_coordination_number": 2.59, "oxygen_bond_angstrom": 1.241, "share_of_its_oxygens_on_Si": 0.12, "share_of_its_oxygens_on_Hf": 0.5}, "Lu": {"effective_coordination_number": 4.86, "oxygen_bond_angstrom": 2.177, "share_of_its_oxygens_on_Si": 0.27, "share_of_its_oxygens_on_Hf": 0.55}}, "Si_O_Si_bridges": 45, "oxygens_on_one_Si": 6, "O_O_bonds": 0}, "structure_from_the_learned_potentials": {"cell_angstrom": [10.5, 10.5, 30.0], "elements": "O Si Si Si O O O Si O O O Si Si O Si O Si Si Si O Si O O Si O O O Si Si O O O O O Si O O Si O O Si O O O O Si O O Si O O O O Si O Si O O O Si Si O O Si O O O O O O O O O O O O O O O Hf O O O Hf O O O Hf O O Hf O Hf O O O O Hf O O O Hf O O Hf O O Hf Hf Hf O O O Hf O Hf O O O O O Hf Hf Hf Hf O O O Hf Hf O O Hf O O O Hf Hf Hf O Hf O O O C C O Lu O Lu O O O C O C O O O O C O O O O O C", "tags": "00111100000110111001000110100110001110100111110011010100111110001101111012212111111212121221211121122221122121122121221212122111122212221121222111111111111111111111111", "positions_angstrom": [[3.377, 3.662, 5.924], [4.443, 4.417, 6.908], [6.892, 6.226, 9.112], [2.701, 2.386, 14.152], [3.958, 8.922, 13.011], [3.073, 7.35, 11.131], [4.053, 10.207, 8.373], [3.452, 9.07, 7.37], [10.32, 10.194, 5.738], [0.429, 7.787, 7.021], [9.6, 4.135, 7.235], [3.209, 10.22, 12.267], [4.868, 0.489, 9.586], [0.727, 4.237, 5.28], [4.892, 4.503, 12.991], [1.205, 3.057, 13.935], [1.606, 8.028, 11.203], [1.226, 7.245, 8.369], [0.24, 4.218, 8.354], [4.731, 3.968, 11.436], [5.361, 7.169, 6.852], [0.87, 9.965, 8.192], [9.397, 2.346, 5.247], [7.213, 7.967, 11.485], [0.37, 1.398, 10.159], [4.699, 8.564, 6.466], [6.796, 9.969, 19.776], [9.644, 3.925, 5.649], [10.428, 0.563, 8.868], [1.796, 9.567, 11.711], [9.084, 10.19, 9.207], [4.219, 6.012, 6.785], [7.773, 5.666, 7.88], [6.551, 6.678, 5.86], [10.337, 3.73, 13.432], [7.495, 7.52, 12.983], [9.975, 3.752, 9.695], [0.819, 9.331, 6.692], [3.818, 3.568, 13.815], [2.749, 7.837, 8.208], [1.814, 3.294, 6.127], [7.743, 6.975, 10.278], [1.375, 5.221, 11.546], [2.947, 1.031, 13.211], [8.008, 5.909, 15.43], [4.311, 7.53, 12.157], [6.019, 4.172, 6.515], [0.948, 5.666, 8.465], [7.859, 0.109, 10.164], [5.084, 2.11, 9.646], [9.992, 1.498, 7.614], [7.733, 7.966, 17.162], [1.41, 1.772, 5.716], [5.012, 3.733, 9.81], [2.364, 9.515, 6.242], [7.235, 5.285, 6.37], [0.751, 7.228, 12.396], [9.91, 2.942, 12.121], [0.784, 7.834, 9.837], [9.709, 2.464, 10.636], [7.63, 4.361, 14.905], [4.112, 3.984, 8.433], [5.928, 7.349, 8.38], [10.37, 1.303, 6.033], [6.196, 4.852, 9.66], [8.271, 1.667, 10.58], [1.483, 3.366, 7.725], [7.782, 9.502, 11.353], [4.123, 0.126, 10.987], [6.411, 0.002, 9.458], [5.596, 7.885, 11.262], [8.346, 4.826, 5.254], [10.323, 4.772, 17.585], [3.359, 5.296, 22.936], [10.358, 0.045, 22.933], [8.641, 1.293, 21.128], [6.858, 7.824, 22.745], [4.833, 5.544, 16.158], [6.536, 1.562, 14.093], [3.141, 0.528, 20.108], [3.599, 9.154, 20.09], [9.262, 8.905, 15.026], [4.895, 1.374, 20.984], [10.359, 3.822, 24.321], [10.489, 7.815, 16.568], [8.607, 2.528, 24.693], [8.369, 3.646, 20.181], [1.608, 1.159, 23.215], [10.202, 2.227, 18.498], [5.108, 7.781, 24.701], [3.359, 3.821, 24.318], [6.366, 4.397, 13.808], [5.11, 1.158, 23.215], [3.124, 8.949, 16.287], [0.31, 9.944, 16.29], [5.318, 8.492, 15.943], [3.357, 2.57, 22.732], [1.5, 8.976, 17.836], [1.506, 1.221, 21.054], [1.612, 4.969, 24.752], [3.358, 0.043, 22.93], [8.609, 6.414, 23.233], [1.608, 2.528, 24.686], [7.249, 0.145, 15.779], [9.003, 6.348, 17.312], [8.609, 10.225, 24.749], [10.359, 5.298, 22.94], [7.075, 5.564, 20.384], [10.358, 9.078, 24.328], [3.817, 3.593, 20.733], [0.892, 4.008, 20.369], [5.109, 2.527, 24.687], [10.351, 2.574, 22.734], [8.451, 3.326, 18.061], [5.109, 4.968, 24.751], [10.199, 7.905, 20.691], [10.35, 7.825, 22.746], [8.606, 7.782, 24.708], [8.699, 6.353, 21.186], [6.857, 2.572, 22.733], [3.23, 2.482, 19.22], [8.608, 1.161, 23.218], [6.882, 2.02, 20.468], [5.111, 6.41, 23.229], [6.86, 3.82, 24.321], [0.512, 9.246, 19.517], [3.154, 5.15, 19.756], [4.926, 7.202, 18.591], [6.117, 8.6, 18.138], [3.359, 9.077, 24.324], [6.861, 5.297, 22.937], [1.61, 10.224, 24.746], [10.297, 2.388, 20.559], [5.108, 10.223, 24.747], [1.606, 7.782, 24.699], [8.61, 4.97, 24.753], [3.624, 7.179, 20.148], [1.129, 5.536, 19.14], [6.859, 9.076, 24.327], [5.761, 3.847, 20.468], [1.609, 6.411, 23.229], [6.86, 0.043, 22.933], [3.356, 7.821, 22.744], [1.457, 6.769, 20.953], [4.33, 9.174, 16.498], [0.77, 5.893, 12.347], [10.014, 6.808, 19.026], [7.313, 7.909, 14.962], [2.702, 2.013, 15.711], [1.817, 2.198, 17.552], [2.916, 4.572, 17.017], [2.249, 0.312, 18.279], [7.638, 5.348, 18.421], [7.518, 9.013, 20.272], [4.53, 6.132, 13.012], [3.884, 5.062, 16.585], [0.018, 5.382, 13.316], [8.528, 9.178, 20.978], [4.745, 9.997, 17.427], [7.14, 1.967, 18.552], [10.142, 8.927, 15.904], [7.479, 3.529, 16.285], [9.009, 3.686, 14.336], [5.234, 6.349, 21.111], [7.164, 7.835, 19.821], [2.21, 7.187, 18.438], [6.897, 0.879, 14.947]]}, "structure_after_r2SCAN": {"cell_angstrom": [10.5, 10.5, 30.0], "elements": "O Si Si Si O O O Si O O O Si Si O Si O Si Si Si O Si O O Si O O O Si Si O O O O O Si O O Si O O Si O O O O Si O O Si O O O O Si O Si O O O Si Si O O Si O O O O O O O O O O O O O O O Hf O O O Hf O O O Hf O O Hf O Hf O O O O Hf O O O Hf O O Hf O O Hf Hf Hf O O O Hf O Hf O O O O O Hf Hf Hf Hf O O O Hf Hf O O Hf O O O Hf Hf Hf O Hf O O O C C O Lu O Lu O O O C O C O O O O C O O O O O C", "tags": "00111100000110111001000110100110001110100111110011010100111110001101111012212111111212121221211121122221122121122121221212122111122212221121222111111111111111111111111", "positions_angstrom": [[3.377, 3.662, 5.924], [4.443, 4.417, 6.908], [6.878, 6.21, 9.103], [2.56, 2.302, 14.105], [3.862, 8.912, 12.956], [3.019, 7.331, 11.083], [4.053, 10.207, 8.373], [3.452, 9.07, 7.37], [10.32, 10.194, 5.738], [0.429, 7.787, 7.021], [9.6, 4.135, 7.235], [3.101, 10.19, 12.191], [4.858, 0.483, 9.582], [0.727, 4.237, 5.28], [4.688, 4.455, 12.915], [1.018, 2.933, 14.104], [1.538, 7.974, 11.187], [1.226, 7.245, 8.369], [0.24, 4.218, 8.354], [4.57, 3.974, 11.358], [5.361, 7.169, 6.852], [0.87, 9.965, 8.192], [9.397, 2.346, 5.247], [7.196, 7.924, 11.474], [0.39, 1.393, 10.148], [4.699, 8.564, 6.466], [6.477, 9.582, 19.611], [9.644, 3.925, 5.649], [10.428, 0.563, 8.868], [1.697, 9.523, 11.661], [9.086, 10.183, 9.221], [4.219, 6.012, 6.785], [7.773, 5.666, 7.88], [6.551, 6.678, 5.86], [10.243, 3.673, 13.452], [7.503, 7.393, 12.928], [9.964, 3.74, 9.684], [0.819, 9.331, 6.692], [3.567, 3.541, 13.688], [2.749, 7.837, 8.208], [1.814, 3.294, 6.127], [7.725, 6.969, 10.255], [1.377, 5.153, 11.588], [2.797, 1.004, 13.102], [7.688, 5.737, 15.302], [4.242, 7.511, 12.124], [6.019, 4.172, 6.515], [0.948, 5.666, 8.465], [7.861, 0.092, 10.178], [5.083, 2.1, 9.637], [9.992, 1.498, 7.614], [7.264, 7.692, 17.095], [1.41, 1.772, 5.716], [4.989, 3.723, 9.791], [2.364, 9.515, 6.242], [7.235, 5.285, 6.37], [0.719, 7.16, 12.397], [9.996, 2.912, 12.094], [0.724, 7.808, 9.821], [9.725, 2.45, 10.625], [7.398, 4.195, 14.764], [4.112, 3.984, 8.433], [5.928, 7.349, 8.38], [10.37, 1.303, 6.033], [6.186, 4.839, 9.675], [8.29, 1.642, 10.606], [1.483, 3.366, 7.725], [7.756, 9.473, 11.366], [4.06, 0.103, 10.951], [6.403, -0.003, 9.492], [5.565, 7.878, 11.29], [8.346, 4.826, 5.254], [9.797, 4.423, 17.39], [3.038, 4.798, 22.694], [10.036, -0.453, 22.691], [8.333, 0.83, 20.883], [6.536, 7.326, 22.504], [4.107, 4.724, 16.326], [6.125, 1.303, 12.825], [2.835, 0.005, 19.906], [3.616, 8.679, 19.734], [8.789, 8.98, 15.095], [4.571, 0.89, 20.744], [10.037, 3.324, 24.08], [10.023, 7.669, 16.451], [8.285, 2.031, 24.451], [8.038, 3.184, 19.956], [1.287, 0.661, 22.973], [9.909, 1.813, 18.261], [4.786, 7.283, 24.459], [3.038, 3.323, 24.076], [6.143, 4.227, 13.687], [4.788, 0.66, 22.974], [2.726, 8.452, 16.065], [0.027, 9.784, 16.273], [4.876, 7.893, 15.697], [3.035, 2.072, 22.49], [1.202, 8.488, 17.635], [1.183, 0.744, 20.829], [1.291, 4.471, 24.51], [3.037, -0.455, 22.688], [8.287, 5.916, 22.991], [1.286, 2.03, 24.444], [6.364, -0.491, 14.285], [8.556, 6.074, 17.2], [8.287, 9.727, 24.507], [10.038, 4.8, 22.698], [6.729, 5.093, 20.205], [10.036, 8.58, 24.086], [3.505, 3.097, 20.496], [0.502, 3.58, 20.144], [4.787, 2.029, 24.446], [10.029, 2.076, 22.492], [8.16, 2.967, 17.846], [4.787, 4.47, 24.509], [9.932, 7.491, 20.488], [10.028, 7.327, 22.505], [8.284, 7.284, 24.466], [8.389, 5.889, 20.934], [6.536, 2.074, 22.491], [2.869, 1.959, 19.02], [8.286, 0.664, 22.976], [6.572, 1.524, 20.179], [4.789, 5.912, 22.987], [6.538, 3.323, 24.079], [0.449, 8.815, 19.454], [2.81, 4.649, 19.539], [4.568, 6.602, 18.365], [5.582, 8.164, 18.07], [3.037, 8.579, 24.083], [6.539, 4.799, 22.696], [1.288, 9.726, 24.504], [9.98, 1.916, 20.324], [4.786, 9.726, 24.505], [1.284, 7.284, 24.458], [8.289, 4.472, 24.511], [3.279, 6.686, 19.94], [0.764, 5.058, 18.888], [6.537, 8.578, 24.085], [5.432, 3.349, 20.203], [1.287, 5.913, 22.988], [6.538, -0.454, 22.691], [3.035, 7.324, 22.502], [1.158, 6.294, 20.733], [3.958, 8.662, 16.214], [0.759, 5.825, 12.379], [9.733, 6.482, 18.796], [6.963, 7.764, 14.862], [2.708, 1.822, 15.62], [1.496, 1.617, 17.311], [1.987, 4.093, 17.056], [2.032, -0.219, 18.071], [7.259, 4.979, 18.263], [7.172, 8.594, 20.079], [4.421, 6.106, 12.976], [3.074, 4.421, 16.703], [0.021, 5.316, 13.362], [8.251, 8.722, 20.697], [4.42, 9.567, 17.039], [6.868, 1.539, 18.277], [9.73, 8.857, 15.886], [7.228, 3.28, 16.074], [8.812, 3.635, 14.168], [4.87, 5.834, 20.9], [6.702, 7.429, 19.722], [1.892, 6.702, 18.21], [6.254, 0.402, 13.539]]}, "run_times": ["melt and quench of 2 cells with the learned potential PET-MAD, 64 runs (167 atoms): 2,391 to 5,762 s each on 4 vCPUs (AMD EPYC, Intel Xeon).", "r²SCAN relaxation, 122 runs (167 atoms): 195 to 1,183 s each on 16 vCPUs (AMD EPYC, Intel Xeon).", "HSE06 single point, 4 runs (167 atoms): 502 to 599 s each on 16 vCPUs (AMD EPYC).", "r²SCAN relaxation (167 atoms): 534 s on 16 vCPUs (AMD EPYC)."]}